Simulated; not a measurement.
{"formula": "Fe5Ir3", "space_group": "Cmmm", "property": "plasma frequency and Fermi velocity", "method": {"name": "r²SCAN", "program": "The DFT code and BoltzTraP2 26.3.1", "known_error": "In our tests on 28 metals, its plasma frequencies missed the measured ones by 13% in the median and were mostly too high, most of all in the magnets Fe and FeSn, at 1.7 and 2.6 times the measured."}, "notes": ["BoltzTraP2 interpolated the bands from 324 irreducible k-points. The sums over the Fermi surface are at 300 K, without spin–orbit coupling. The plasma frequency is Drude's, unscreened. All electrons are taken to have one mean free path λ, which isn't calculated. Correlations that make electrons heavier are left out.", "These are the figures of the magnetic order that is given, and can change much with that order.", "The remaining notes are on the crystal's structure and ground state.", "r²SCAN puts the magnetic metals Cr, Fe and Co too low in energy beside many of their compounds, so one that has been made can seem unstable, most of all where that element is among its competing phases.", "The magnetic orders were compared without spin–orbit coupling, which is strong on Ir, and can change which is lowest.", "r²SCAN can give a metal moments that are too large, or that the real one lacks, and can choose the wrong order."], "caution": "The crystal's structure or ground state is in some doubt; see the notes after the results.", "structure": {"cell": {"a": 5.947, "b": 8.428, "c": 4.215}, "sites": [["Fe", "2a", 0, 0, 0], ["Fe", "4e", 0.25, 0.25, 0], ["Fe", "4h", 0.2424, 0, 0.5], ["Ir", "2b", 0.5, 0, 0], ["Ir", "4j", 0, 0.251, 0.5]], "relaxed_in": "r²SCAN", "starting_structure": "a calculated one from the Alexandria database"}, "values": {"plasma_frequency_eV": 4.65, "rms_fermi_velocity_1e5_m_per_s": 6.16, "resistivity_times_mean_free_path_1e-16_ohm_m2": 17.6, "lowest_plasma_frequency_eV": 4.46, "highest_plasma_frequency_eV": 4.84, "resistivity_times_mean_free_path_along_best_axis_1e-16_ohm_m2": 17.1, "resistivity_times_mean_free_path_along_worst_axis_1e-16_ohm_m2": 18.2, "spin_polarisation_of_current_percent": 74}, "ground_state": {"method": "r²SCAN", "program": "dft", "energy_above_hull_meV_per_atom": 11, "magnetic_order": "ferromagnetic"}, "notes_on_the_results": {"notes": ["The plasma frequency is 4.84 eV along c, 4.64 along b and 4.46 along a, with a root mean square of 4.65.", "The resistivity times λ is 17.1 × 10⁻¹⁶ Ω m² along c, 17.6 along b and 18.2 along a, with a harmonic mean of 17.6.", "The mean plasma frequency is 4.33 eV for the majority spin and 1.69 eV for the minority spin, which add in squares. In these sums the two spins have 0.09 and 0.19 states per eV and atom, with root-mean-square velocities of 10.1 and 2.72 × 10⁵ m/s. With one relaxation time, the current's spin polarisation is 74%, in favour of the majority spin.", "The remaining notes are on the crystal's structure and ground state.", "The crystal's relaxation moved far from the starting structure."]}, "run_times": {"this_property": ["r²SCAN single point with band energies, 3 runs (8 atoms, 900 k-points, spin-polarised): from 16 s (bands at 128 k-points) to 53 s (bands at 324 k-points) on 16 vCPUs (AMD EPYC), summing to 98 s.", "BoltzTraP2, band interpolation and Boltzmann transport, 2 runs (8 atoms): 40 s (15 bands, 128 irreducible k-points) and 41 s (17 bands, 324 irreducible k-points) on 4 vCPUs (AMD EPYC).", "Together these used 32 vCPU-minutes."]}}